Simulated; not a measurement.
{"formula": "La3Ga2CrO9", "space_group": "P-3m1", "property": "orbital make-up of the electronic states", "method": {"name": "r²SCAN+U (U = 1 eV on Cr), with Löwdin's projections of the states", "program": "our DFT code", "known_error": "In our tests on eleven compounds of Cr to Ni, VASP's U, which acts on other orbitals than our DFT code's, gave the d states 1 to 9 points more of the valence edge, in one made the lowest empty state another band's, and moved the d states' centre up by up to 0.4 eV and the anion's p down by up to 0.6 in the five where those were compared, while another choice of orbitals often changes a share by 10 to 60% of itself."}, "notes": ["Our DFT code projects the states on free atoms' orbitals, made orthogonal by Löwdin's method, and our own script averages over energy, so counts and shares are approximate.", "A shell's centre is the mean energy of the middle 80% of its filled states, over all its element's atoms, and its marks are the means around their 10% and 90% points. Its count includes its share of the bonds, so a formally empty shell has one too.", "What a shell has below the lowest energy that is counted, as in the 2s bands of N, O and F, is left out, so its count can be short.", "Energies are from the valence-band top, and states are counted down to −12 eV, or −17 for Ga 4s. A shell may have gaps between its marks, so its centre is a mean and needn't be a level. Weight in a distant band can pull a mark far out, and the centre too.", "The U lowers the filled states of the shell that it acts on and raises the empty ones, so these figures depend on its size.", "The shares of the highest filled and the lowest empty state are means over any states that are degenerate with them. Those within 0.3 eV can differ, since a flatter band nearby can outweigh that state.", "The rest of the states lies in shells that aren't named, such as most elements' outer s, or in no orbital, as between the atoms. Most metals' empty p shells aren't projected on, so their neighbours' counts and shares take in part of that weight.", "The d shell of La is wide enough to take in part of the neighbours' states, so its weight in the filled states can be too high.", "The f shell of La is empty in the free atom, so its count is mixed in from other states, and its weight in the filled states depends much on the projection.", "r²SCAN puts the empty f levels of La too low, so their share of the lowest empty states can be too high.", "The remaining notes are on the crystal's structure and ground state.", "In our tests on oxides, the gap in r²SCAN with a U missed measured ones by 0.5 eV on average, and was about as often too wide as too narrow.", "r²SCAN+U can choose the wrong magnetic order, or give one to a crystal that really has none."], "values": {"filled_shells": {"La 5d": {"electrons_per_atom": 1.1, "centre_eV": -3.62, "lower_mark_eV": -5.6, "upper_mark_eV": -1.8}, "La 4f": {"electrons_per_atom": 0.2, "centre_eV": -2.67, "lower_mark_eV": -4.9, "upper_mark_eV": -1.3}, "Ga 4s": {"electrons_per_atom": 0.4, "centre_eV": -7.28, "lower_mark_eV": -8.9, "upper_mark_eV": -4.7}, "Ga 4p": {"electrons_per_atom": 0.7, "centre_eV": -5.01, "lower_mark_eV": -6.4, "upper_mark_eV": -2.8}, "Cr 3d": {"electrons_per_atom": 4.1, "centre_eV": -2.29, "lower_mark_eV": -5.2, "upper_mark_eV": -0.1}, "O 2p": {"electrons_per_atom": 4.9, "centre_eV": -3.22, "lower_mark_eV": -5.8, "upper_mark_eV": -1.6}}, "shares_within_0.3_eV_of_the_valence_band_top_percent": {"Cr 3d": 62, "O 2p": 30, "La 5d": 4, "La 4f": 1, "the rest": 2}, "shares_within_0.3_eV_of_the_conduction_band_bottom_percent": {"La 5d": 81, "La 4f": 12, "O 2p": 1, "the rest": 6}, "shares_of_the_highest_filled_state_percent": {"Cr 3d": 60, "O 2p": 34, "La 5d": 2, "La 4f": 2, "the rest": 2}, "shares_of_the_lowest_empty_state_percent": {"La 5d": 93, "the rest": 7}}, "structure": {"cell": {"a": 5.485, "c": 6.718}, "sites": [["La", "1a", 0, 0, 0], ["La", "2d", "1/3", "2/3", 0.3347], ["Ga", "2d", "1/3", "2/3", 0.8342], ["Cr", "1b", 0, 0, 0.5], ["O", "3e", 0.5, 0, 0], ["O", "6i", 0.1671, 0.8329, 0.6671]], "relaxed_in": "r²SCAN+U (U = 1 eV on Cr)", "starting_structure": "a calculated one from the Alexandria database"}, "ground_state": {"method": "r²SCAN+U", "program": "our DFT code", "energy_above_hull_meV_per_atom": 42, "magnetic_order": "antiferromagnetic"}, "run_times": {"this_property": ["Our DFT code, r²SCAN+U single point with density of states (30 atoms, 60 k-points, 540-point k-mesh for the density of states, spin-polarised): 5.1 min on 16 vCPUs (AMD EPYC)."]}}